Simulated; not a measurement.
{"material": "amorphous Si₉₀Ti₁₀ oxide", "family": "silicate glasses and oxynitrides", "design": {"base": "Si", "second": "Ti", "second_percent": 10, "third": null, "third_percent": 0, "fourth": null, "fourth_percent": 0, "nitrogen": 0}, "nominal_atomic_percent": {"O": 66.67, "Si": 30.0, "Ti": 3.33}, "method": "The learned potential PET-MAD-S 1.6 cooled 6 melts of about 100 atoms (starting temperature 4100 to 4500 K) at 91 to 99 K/ps, with its pressure corrected to DFT's, to 45% of their starting temperature, and then to 300 K in a few ps. r²SCAN+rVV10 then relaxed each glass's atoms and volume at 0 K. Springs kept the hot anions from pairing. So fast a quench leaves more disorder than a real glass has, and the composition may really crystallise or unmix. VASP then calculated the cells in r²SCAN+rVV10 at one k-point, without spin. A cell counts as relaxed if no force is over 0.15 eV/Å. A learned potential proposes how the ions follow a strain or a field, and directions in which it slides are pinned. That can leave one cell's modulus a fifth too high. The moduli are Voigt's averages, an upper bound. Neighbours are counted within 1.32 times the cation's usual distance to its three nearest anions, and their means are over the cations. The mean bond length averages each kind of bond's median. The formation energy is from the elements' crystals and molecules, whose runs had their own cutoff and k-meshes, with no correction. The electrons' responses are plain r²SCAN's. The spectrum is of independent electrons on a finer mesh, with the empty bands raised by HSE06's shift. Tauc's line is fitted where α is 30,000 to 100,000 per cm, and no gap is given where it ends well below the cells' lowest transitions. The index is at 633 nm, from ε∞ in a finite field, with that spectrum's dispersion.", "check_against_measurements": {"summary": "Against measurements on dense films and bulk glasses of oxides and oxynitrides, this method's mean error, and its root-mean-square error in a change, were: density 1% low and 5% (45 cases); Young's modulus 18% low and 21% (29 cases); index 1% high and 3% (34 cases); dielectric constant κ 3% low and 37% (76 cases); Tauc gap 13% low and 23% (31 cases, and 1 with no value). Over amorphous materials of all sorts, they were 1% high and 2% for 50 bond lengths, and 1% high and 13% for 53 coordination numbers. No formation energy or thermal conductivity was compared.", "properties": {"density": {"bar": "met", "least_change_taken_as_resolved": "12%"}, "Young's modulus": {"bar": "missed, with an error in a change of 21% (23% among films), against a bar of 11% and 64% for predicting no change", "least_change_taken_as_resolved": "26%"}, "refractive index": {"bar": "missed, with an error in a change of 4.1% among films, against a bar of 3.5% and 19% for predicting no change", "least_change_taken_as_resolved": "7%"}, "dielectric constant κ": {"bar": "missed, with an error in a change of 37% (45% among films), against a bar of 15% and 90% for predicting no change", "least_change_taken_as_resolved": "57%"}, "Tauc gap": {"bar": "missed, with an error in a change of 23%, against a bar of 9% and 39% for predicting no change", "least_change_taken_as_resolved": "26%"}, "mean bond length": {"bar": "missed, with an error in a change of 2.7% among films, against a bar of 2% and 22% for predicting no change", "least_change_taken_as_resolved": "4%"}, "mean coordination number": {"bar": "missed, with an error in a change of 13% (15% among films), against a bar of 10% and 69% for predicting no change", "least_change_taken_as_resolved": "17%"}}}, "density_g_per_cm3": {"mean": 2.336, "standard_error": 0.027, "cells": 6}, "youngs_modulus_gpa": {"mean": 66.023, "standard_error": 3.277, "cells": 6}, "refractive_index": {"mean": 1.526, "standard_error": 0.001, "cells": 4}, "static_dielectric_constant": {"mean": 4.292, "standard_error": 0.01, "cells": 4}, "tauc_gap_ev": {"mean": 5.37, "standard_error": 0.443, "cells": 4}, "mean_coordination": {"mean": 4.035, "standard_error": 0.012, "cells": 6}, "mean_bond_length_angstrom": {"mean": 1.641, "standard_error": 0.001, "cells": 6}, "formation_energy_ev_per_atom": {"mean": -3.0, "standard_error": 0.006, "cells": 6}, "reuss_lower_bound_on_youngs_modulus_gpa": 60.004, "neighbours": {"O": {"Si": {"number": 1.802, "median_distance_angstrom": 1.621}, "Ti": {"number": 0.215, "median_distance_angstrom": 1.814}}, "Si": {"O": {"number": 4.006, "median_distance_angstrom": 1.621}}, "Ti": {"O": {"number": 4.3, "median_distance_angstrom": 1.814}}}, "spectrum": {"note": "Near and below the gap it includes the defect states that so fast a quench leaves.", "photon_energy_ev": [4.4, 4.9, 5.4, 5.9, 6.4, 6.9, 7.4, 7.9, 8.4], "epsilon_2": [0.0, 0.0, 0.016, 0.194, 0.552, 0.599, 0.673, 0.657, 0.62]}, "notes_on_the_results": {"remarks": ["HSE06's highest filled and lowest empty levels at Γ, which may be a defect's, lie 5.30, 6.03, 5.30, 5.58 eV apart in the cells. It puts the six levels on each side of the gap 1.37 eV further apart, on average, than r²SCAN does.", "Tauc's line is fitted to the cells' mean r²SCAN spectrum of independent electrons, raised by that much, where α is 30,000 to 100,000 cm⁻¹. α first reaches 10,000 cm⁻¹ at 5.60 eV and 100,000 cm⁻¹ at 6.35 eV.", "The cells' own indices are 1.522, 1.526, 1.527, 1.526, and those cells' mean density is 2.345 g/cm³."]}, "run_times": ["melt and quench on the learned potential PET-MAD-S 1.6, 4 runs (99 atoms): 2,893 to 7,351 s each on 4 vCPUs (AMD EPYC, Intel Xeon).", "r²SCAN+rVV10 relaxation in VASP, 6 runs (99 to 102 atoms): 250 to 621 s each on 16 vCPUs (AMD EPYC, Intel Xeon).", "r²SCAN response to a field in VASP, 4 runs (99 to 102 atoms): 896 to 1,639 s each on 16 vCPUs (AMD EPYC, Intel Xeon).", "r²SCAN response to a field in VASP (again, by damped steps, as the Born charges had missed their sum rule), 2 runs (99 atoms): 1,004 to 1,491 s each on 16 vCPUs (Intel Xeon).", "r²SCAN+rVV10 force constants in VASP, 4 runs (99 to 102 atoms): 470 to 742 s each on 16 vCPUs (AMD EPYC, Intel Xeon).", "r²SCAN+rVV10 elastic constants in VASP, 6 runs (99 to 102 atoms): 766 to 2,201 s each on 16 vCPUs (AMD EPYC, Intel Xeon).", "HSE06 levels in VASP, 4 runs (99 to 102 atoms): 141 to 294 s each on 16 vCPUs (AMD EPYC, Intel Xeon).", "r²SCAN optical spectrum in VASP, 4 runs (99 to 102 atoms): 630 to 977 s each on 16 vCPUs (AMD EPYC).", "melt and quench on the learned potential PET-MAD-S 1.6 (with VASP's single points, to correct its pressure), 2 runs (102 atoms): 5,487 to 5,518 s each on 4 vCPUs (AMD EPYC)."]}